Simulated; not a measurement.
{"formula": "GaVO4", "space_group": "Cmcm", "property": "point defect", "of": {"defect": "Gd on Ga's site"}, "method": {"name": "HSE06 supercell at one k-point, with the atoms held where r²SCAN left them after a search in PBEsol, and corrected for its size, with the 4f electrons of Gd held in the core, as many as Gd³⁺ has", "program": "VASP 6.6.1, with our DFT code for the band gap and the permittivities, and pydefect 0.10.1 for the correction", "known_error": "This sort of defect wasn't checked systematically, but donors' levels deeper than 0.1 eV were 0.3 eV from measured ones on average, and anion vacancies' 0.5 eV; any level at which the 4f shell of Gd gains or loses an electron is missing, and so is any charge that needs one."}, "notes": ["Charges from +2 to −2 were calculated, in a supercell of 96 atoms whose images lie 11.2 Å apart. There, at one mean-value k-point, away from Γ, VASP relaxed 15 defect structures with PBEsol, and then, with r²SCAN, the best at each charge that the defect held. A relaxation stops, often at its first step in the second functional, once it is predicted to gain under 4 meV more in the first or 8 meV in the second, and that gain is counted. One that runs out of steps may have up to 50 meV left. The size correction (after Kumagai and Oba) uses a static permittivity of 8.9 to 12.8 by axis.", "An electron that might trap itself beside it wasn't sought. This Gd has no valence electron left to give once the defect's charge is 0, so at +2 the further holes are on the host's atoms, some of which may have formed a new bond. Only the nearest neighbours are listed, so longer bonds may be left out.", "In such a compound of V, HSE06's gap may be too wide as well as too narrow, and the levels' depths err with it.", "The remaining notes are on the crystal's structure and ground state.", "In our tests on thirteen oxides of pentavalent V, the gap in r²SCAN was from 13% narrower than the measured one to 30% wider, and more often wider."], "caution": "Some of these results are doubtful; see the notes after them.", "structure": {"cell": {"a": 5.576, "b": 8.194, "c": 6.017}, "sites": [["Ga", "4a", 0, 0, 0], ["V", "4c", 0, 0.3579, 0.25], ["O", "8f", 0, 0.238, 0.0297], ["O", "8g", 0.2338, 0.9794, 0.25]], "relaxed_in": "r²SCAN", "starting_structure": "a calculated one from the Alexandria database"}, "values": {"host_band_gap_eV": 4.76, "stable_charges": null, "transition_levels": [{"charges": "+2/0", "above_valence_band_eV": null, "below_conduction_band_eV": null}]}, "ground_state": {"method": "r²SCAN", "program": "our DFT code", "energy_above_hull_meV_per_atom": 0, "magnetic_order": "none"}, "notes_on_the_results": {"notes": ["VASP then ran HSE06 on three of the defect's structures and on the perfect cell, with the atoms held. Those are the states that were stable in r²SCAN or might become so, and the hybrid hasn't tested any other charge. The valence-band top is the perfect cell's highest level, moved by r²SCAN's step from its k-point to the true top, and the gap of 4.8 eV is HSE06's by our DFT code.", "The study in r²SCAN has these doubts. A hole traps itself beside it by 0.28 eV, and in the perfect crystal by 0.16 eV, so the defect hardly binds it, and the energy and levels at a charge of +1 aren't counted. The hybrid ran only on its structures, so a level beside a charge of +1 isn't settled here either.", "As the Fermi level rises through the gap, the defect's charge seems to go from +2 to 0. (+2/0) isn't settled, and came out 0.16 eV above the valence-band top and 4.61 eV below the conduction-band bottom. It takes more than one electron at once, but there the charge +1 lies 0.04 eV higher, so near that a negative U isn't shown. No negative state was found to be stable in the gap.", "Counting from the valence-band top, the study from r²SCAN's energies, in the same gap, has (+1/0) at 0.28 eV. That study's energy at a charge of +1 isn't plain r²SCAN's, whose self-interaction tends to spread a carrier. The trapped hole's energy is taken from its orbital, as calculated in the same structure without that carrier. Not all of that study's levels are settled.", "At a charge of 0, it has 6 O at 2.24 to 2.35 Å, where Ga had 6 O at 1.96 to 2.00 Å, and lies 0.4 Å off the site, and one O atom has moved 0.7 Å away from the defect's site. At a charge of +2, it has 8 O at 2.21 to 2.55 Å, where Ga had 6 O at 1.96 to 2.00 Å, and lies 0.8 Å off the site, and 3 O atoms have moved 0.7 to 1.0 Å off their sites.", "At a charge of +1, HSE06 leaves a force of 1.6 eV/Å, net of any in the perfect cell, on an atom of a localised state that misses being stable by 0.04 eV, so that state might gain up to some tenths of an eV by relaxing.", "The 4f electrons of Gd are held in the core, so any band edge, level or trapping that they would bring is left out. That near the valence-band top, and at so high a charge, (+2/0) may not lie in the gap at all, given the error of the correction for the cell's size."]}, "run_times": {"this_property": ["Our DFT code, r²SCAN single point (12 atoms, 60 k-points): 12 s on 4 vCPUs (Intel Xeon).", "Our DFT code, HSE06 single point with band energies (12 atoms, 45 k-points, bands at 3 k-points): 28 s on 16 vCPUs (AMD EPYC).", "Our DFT code, r²SCAN single point with band energies (12 atoms, 180 k-points, bands at 4 k-points): 15 s on 4 vCPUs (Intel Xeon).", "Our DFT code, r²SCAN DFPT Γ-point phonons, permittivity and Born charges with their ground state (12 atoms, 60 k-points, further k-points of its own for the field's response): 12 s on 16 vCPUs (AMD EPYC).", "pydefect, finite-size charge corrections, 23 runs: 2 to 6 s each on 4 vCPUs (AMD EPYC), summing to 78 s.", "Its runs, timed or not, include those on the perfect crystal, and the semilocal search for the defect's structures."]}}